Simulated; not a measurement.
{"formula": "GaAlS3", "space_group": "C2/m", "property": "effective masses", "method": {"name": "r²SCAN+rVV10 without spin–orbit coupling or phonons, as the bare bands' conductivity masses, averaged over each edge's carriers at 300 K", "program": "The DFT code and BoltzTraP2 26.3.1", "known_error": "We have no test on bands as narrow as its holes', whose masses depend strongly on the functional, and whose real carriers often hop as small polarons, while in our tests the electrons' masses of 12 semiconductors were 8% off HSE06's."}, "notes": ["The layers lie in the ab plane.", "A carrier's mass is the harmonic mean over directions.", "The distance to the next band is the least at one k-point, among the states within 0.1 eV of the edge.", "Coordinates of k are in the reciprocal axes of the conventional cell.", "The remaining notes are on the crystal's structure and ground state.", "The gap in r²SCAN+rVV10 is typically 20 to 30% too narrow, by our tests."], "caution": "The crystal's structure or ground state is in some doubt; see the notes after the results.", "values": {"electron_mass_mₑ": 1.1, "electron_masses_by_direction_mₑ": {"along b": 0.56, "at 6° from a": 1.2, "at 6° from the normal to the ab plane": 5.3}, "electron_mass_within_layers_mₑ": 0.76, "electron_density_of_states_mass_mₑ": 2.6, "effective_density_of_conduction_states_at_300_K_per_cm3": 1e+20, "conduction_bottom_at": "near k = (0, 0.49, 0)", "distance_to_the_next_conduction_band_eV": 0.23, "hole_mass_mₑ": 4.2, "hole_masses_by_direction_mₑ": {"along b": 2.4, "at 10° from [10−1]": 4.3, "at 22° from [101]": 14}, "hole_mass_within_layers_mₑ": 3.3, "hole_density_of_states_mass_mₑ": 7.4, "effective_density_of_valence_states_at_300_K_per_cm3": 5.1e+20, "valence_top_at": "near k = (0.04, 0.42, 0)", "distance_to_the_next_valence_band_eV": 0.5}, "structure": {"cell": {"a": 12.299, "b": 3.488, "c": 9.923, "beta": 94.46}, "sites": [["Ga", "4i", 0.0728, 0, 0.3026], ["Al", "4i", 0.3412, 0, 0.0976], ["S", "4i", 0.1119, 0, 0.7542], ["S", "4i", 0.1509, 0, 0.0766], ["S", "4i", 0.361, 0, 0.5878]], "relaxed_in": "r²SCAN+rVV10", "starting_structure": "a calculated one from the Alexandria database"}, "ground_state": {"method": "r²SCAN+rVV10", "program": "dft", "energy_above_hull_meV_per_atom": 116, "magnetic_order": "none"}, "notes_on_the_results": {"notes": ["The remaining notes are on the crystal's structure and ground state.", "The crystal lies 116 meV per atom above another structure of this formula, one built by analogy with a form of GaCrSe₃, in space group Pnma."]}, "run_times": {"this_property": ["r²SCAN+rVV10 single point with band energies, 5 runs (10 atoms, 60 k-points): from 5 s (bands at 320 k-points) to 12 s (bands at 266 k-points) on 16 vCPUs, summing to 39 s.", "r²SCAN+rVV10 single point with band energies (10 atoms, 60 k-points, bands at 2 k-points): 9 s on 4 vCPUs (Intel Xeon).", "BoltzTraP2, band interpolation and Boltzmann transport (10 atoms, 4 bands, 600 irreducible k-points): 7 s on 4 vCPUs (Intel Xeon).", "Together these used 11 vCPU-minutes."]}}